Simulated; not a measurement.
{"formula": "K2Pb2Se2S", "space_group": "C2/m", "property": "relaxed structure and formation energy", "method": {"name": "r²SCAN+rVV10", "program": "dft"}, "notes": ["A learned potential took the relaxation's first steps, and DFT finished it. No distortion of lower symmetry was looked for, except any that an order of spins or orbitals brings, so the crystal may be unstable against one.", "The values with spin–orbit coupling rest on a further run, with no atom moved. All the others leave it out. In our tests on four compounds of Pb, formation energies lay 0.12 eV per atom below measured enthalpies on average without the coupling, and 0.03 below with it.", "The hull is built from a list of measured and predicted phases of these elements, in the same method. Most of those were relaxed by a learned potential and then loosely by DFT, which in a few left the potential's cell as it was.", "Without spin–orbit coupling, which lowers free atoms of Tl, Pb, Bi and Po, the cohesive energy is too high.", "The formation energy is relative to bcc K, fcc Pb, trigonal Se and orthorhombic S₈.", "Our list of phases has no other structure of this formula, so none was compared.", "Without spin–orbit coupling, the gap in r²SCAN+rVV10 of a compound of Pb, Bi or Po can be far wider than the real one, as it is in PbTe and Bi₂Te₃.", "With spin–orbit coupling a gap in r²SCAN+rVV10 is usually too narrow, so it needn't be nearer the real one than the gap without."], "values": {"formation_energy_eV_per_atom": -0.875, "energy_above_hull_meV_per_atom": 113, "cohesive_energy_eV_per_atom": 3.24, "band_gap_eV": 0.88, "gap_is_direct": false, "least_direct_gap_eV": 1.19, "density_g_per_cm3": 4.93, "volume_Å3_per_atom": 32.83, "magnetic_order": "none", "formation_energy_with_spin_orbit_eV_per_atom": -0.828, "band_gap_with_spin_orbit_eV": 0.64, "least_direct_gap_with_spin_orbit_eV": 0.95, "dimensions_of_bonding": 3, "is_polar": false, "nearest_neighbours_Å": {"Pb–Se": 2.78, "Pb–S": 2.82, "K–S": 3.11}, "neighbours": {"K": "2 S at 3.11 Å (91° apart), 4 Se (2 at 3.46 and 2 at 3.53 Å) and 1 K at 3.46 Å [distorted KS₂Se₄ trigonal prism]", "Pb": "3 Se (1 at 2.78 and 2 at 3.04 Å) and 1 S at 2.82 Å [PbSe₃S, with angles of 90, 94 and 133°]", "Se": "3 Pb (1 at 2.78 and 2 at 3.04 Å) and 4 K (2 at 3.46 and 2 at 3.53 Å)", "S": "2 Pb at 2.82 Å (180° apart) and 4 K at 3.11 Å"}, "shortest_distances_of_other_pairs_Å": {"K–Pb": 3.96}, "lowest_mixture_of_other_formulas": [{"formula": "K2Pb2Se3", "space_group": "Fdd2", "share_of_atoms": 0.667, "formation_energy_eV_per_atom": -0.986, "structure_is_from": "our own calculations"}, {"formula": "K2Pb2S3", "space_group": "Fdd2", "share_of_atoms": 0.333, "formation_energy_eV_per_atom": -0.993, "structure_is_from": "our own calculations"}], "energy_above_that_mixture_meV_per_atom": 113}, "structure": {"cell": {"a": 14.773, "b": 4.448, "c": 7.643, "beta": 113.79}, "sites": [["K", "4i", 0.4708, 0, 0.2566], ["Pb", "4i", 0.2017, 0, 0.2529], ["Se", "4i", 0.1498, 0, 0.5643], ["S", "2a", 0, 0, 0]], "relaxed_in": "r²SCAN+rVV10", "before_relaxation": {"source": "a calculated one from the Alexandria database", "space_group": "C2/m", "cell": {"a": 15.239, "b": 4.547, "c": 8.013, "beta": 116.12}, "sites": [["K", "4i", 0.4697, 0, 0.2477], ["Pb", "4i", 0.1987, 0, 0.2714], ["Se", "4i", 0.1514, 0, 0.577], ["S", "2a", 0, 0, 0]]}}, "notes_on_the_results": {"notes": ["Through its 3 Se and 1 S, Pb shares edges with 2 Pb, and corners with 3 Pb (Pb–Se/S–Pb 94 to 180°). That count leaves out K.", "No moments survive from a start with parallel spins.", "The band gap is indirect, from a point near k = (1, 0.11, 0) to the zone-boundary point k = (0, 0, 0.5). The least direct gap lies at a point near k = (0, 0.05, 0.5). Here k is in the reciprocal axes of the conventional cell."], "on_the_method": {"known_error": "On compounds with a large volume per atom in our tests, it missed measured formation enthalpies by 0.06 eV per atom and volumes by 1.7% on average. Its competing phases and elements may have used any of our builds. Put on one zero, their energies agreed within 0.13 meV per atom in nine of ten, but about one magnetic run in fifty ended in another state."}}, "run_times": {"relaxation_and_ground_state": ["The learned potential PET-MAD, first guess at the structure, which DFT may not use (7 atoms): 11 s on 4 vCPUs (AMD EPYC).", "r²SCAN+rVV10 single point, 3 runs (7 atoms): from 9 s (24 k-points) to 21 s (200 k-points) on 4 vCPUs (Intel Xeon), summing to 49 s.", "r²SCAN+rVV10 relaxation (7 atoms, 45 k-points, 8 steps): 20 s on 4 vCPUs (Intel Xeon).", "r²SCAN+rVV10 single point with band energies (7 atoms, 45 k-points, bands at 105 k-points): 4 s on 16 vCPUs (AMD EPYC).", "r²SCAN+rVV10 single point with band energies, 2 runs (7 atoms, 45 k-points): 12 s (bands at 32 k-points) and 22 s (bands at 41 k-points) on 4 vCPUs (Intel Xeon).", "r²SCAN+rVV10+SOC single point with band energies, 2 runs (7 atoms, 24 k-points): 4 s (bands at 13 k-points) and 4 s (with a search for the band edges over many further k-points) on 16 vCPUs (AMD EPYC).", "Together these used 11 vCPU-minutes."]}}